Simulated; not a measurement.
{"formula": "FeAs", "space_group": "Pnma", "property": "Raman spectrum", "method": {"name": "harmonic modes at Γ, from force constants by displacements in r²SCAN", "program": "The DFT code, with our own scripts for the modes and their symmetries", "known_error": "In our tests on 8 metals, half of 23 measured Raman lines were met within 2.1%, but three were 13 to 15% off."}, "notes": ["Only a few kinds of bond are examined in naming a mode's motion, so it may also stretch others.", "The lines' areas aren't calculated.", "Scattering by magnons is left out.", "The k-points can move a metal's low modes far: in our tests a denser mesh raised one by half in one metal, and made a large imaginary one real in another.", "The remaining notes are on the crystal's structure and ground state.", "r²SCAN can give a metal moments that are too large, or that the real one lacks, and can choose the wrong order."], "caution": "Some of these results are doubtful; see the notes after them.", "structure": {"cell": {"a": 5.531, "b": 3.336, "c": 6.076}, "sites": [["Fe", "4c", 0.0042, 0.25, 0.2044], ["As", "4c", 0.2065, 0.25, 0.5744]], "relaxed_in": "r²SCAN", "starting_structure": "a measured one from the Crystallography Open Database"}, "values": {"lines_allowed_by_symmetry": 12, "strongest_line_cm-1": null, "strongest_line_percent_of_area": null, "strongest_line_efficiency_1e-9_per_cm_per_sr": null, "total_efficiency_1e-9_per_cm_per_sr": null, "lines": [{"frequency_cm-1": 131, "symmetry": "B1g", "kinetic_energy_and_motion": "As 54%, Fe 46%"}, {"frequency_cm-1": 148, "symmetry": "Ag", "kinetic_energy_and_motion": "As 59%, Fe 41%"}, {"frequency_cm-1": 172, "symmetry": "Ag", "kinetic_energy_and_motion": "As 65%, Fe 35%"}, {"frequency_cm-1": 175, "symmetry": "B3g", "kinetic_energy_and_motion": "As 63%, Fe 37%"}, {"frequency_cm-1": 191, "symmetry": "B3g", "kinetic_energy_and_motion": "Fe 63%, As 37%"}, {"frequency_cm-1": 192, "symmetry": "B2g", "kinetic_energy_and_motion": "As 85%"}, {"frequency_cm-1": 213, "symmetry": "Ag", "kinetic_energy_and_motion": "Fe 65%, As 35%"}, {"frequency_cm-1": 219, "symmetry": "B1g", "kinetic_energy_and_motion": "Fe 54%, As 46%; stretches Fe–As"}, {"frequency_cm-1": 227, "symmetry": "B2g", "kinetic_energy_and_motion": "As 76%, Fe 24%"}, {"frequency_cm-1": 250, "symmetry": "B2g", "kinetic_energy_and_motion": "Fe 79%, As 21%"}, {"frequency_cm-1": 265, "symmetry": "Ag", "kinetic_energy_and_motion": "Fe 58%, As 42%; stretches Fe–As"}, {"frequency_cm-1": 306, "symmetry": "B2g", "kinetic_energy_and_motion": "Fe 82%, As 18%; stretches Fe–As"}], "optical_modes_by_where_symmetry_allows_them": {"Raman": "4Ag + 2B1g + 4B2g + 2B3g", "infrared": "3B1u + B2u + 3B3u", "neither Raman nor infrared": "2Au"}}, "ground_state": {"method": "r²SCAN", "program": "dft", "energy_above_hull_meV_per_atom": 0, "magnetic_order": "antiferromagnetic"}, "notes_on_the_results": {"notes": ["In r²SCAN the crystal has no gap, so any laser would be in resonance.", "A separate calculation of its harmonic spectrum, by frozen waves, found no imaginary mode at its own wavevectors."]}, "run_times": {"this_property": ["r²SCAN finite-difference Γ-point phonons with their ground state (8 atoms, 792 k-points, spin-polarised): 16 min on 16 vCPUs (Intel Xeon)."]}}